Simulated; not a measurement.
{"formula": "Mg2InSbN4", "space_group": "Pmn2_1", "property": "Bader charges", "method": {"name": "r²SCAN, with Bader's analysis of the density", "program": "our DFT code", "known_error": "In our tests on over 100 crystals, our DFT code's and VASP's mean charges of an element differed by 0.01 e in the median, and by about 0.3 e at most, in perchlorates, where our DFT code's match a calculation with all the electrons."}, "notes": ["A Bader charge is not an oxidation state: in a salt it's usually smaller, and in an alloy it also counts how the atoms share the space.", "Our own script averages the atoms' charges, and gives any maximum of the density on a bond between two like atoms of a non-metal or metalloid to those atoms.", "The values leave out spin–orbit coupling.", "The remaining notes are on the crystal's structure and ground state.", "The gap in r²SCAN is typically 20 to 30% too narrow, by our tests."], "structure": {"cell": {"a": 6.831, "b": 5.943, "c": 5.486}, "sites": [["Mg", "4b", 0.2492, 0.167, 0], ["In", "2a", 0, 0.335, 0.4988], ["Sb", "2a", 0, 0.6702, 0.9952], ["N", "2a", 0, 0.349, 0.1021], ["N", "2a", 0, 0.6778, 0.6319], ["N", "4b", 0.2355, 0.8337, 0.1176]], "relaxed_in": "r²SCAN", "starting_structure": "a calculated one from the Alexandria database"}, "values": {"mean_charges_e": {"Mg": 1.7, "In": 1.55, "Sb": 2.32, "N": -1.82}, "mean_basin_volumes_Å3": {"Mg": 5.3, "In": 15.3, "Sb": 13.8, "N": 17.9}}, "ground_state": {"method": "r²SCAN", "program": "our DFT code", "energy_above_hull_meV_per_atom": 7, "magnetic_order": "none"}, "run_times": {"this_property": ["Our DFT code, r²SCAN single point with Bader charges (16 atoms, 160 k-points): 37 s on 4 vCPUs (AMD EPYC)."]}}